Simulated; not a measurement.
{"formula": "Pd5Ag6", "space_group": "C2/m", "property": "optical response and colour of a metal", "method": {"name": "r²SCAN", "program": "dft", "known_error": "In our tests on 21 metals, its reflectance near 633 nm missed the measured one by 4 percentage points in the median, but by 19 to 28 in copper, TiN and AuAl₂, and in an earlier test by 38 in VN."}, "notes": ["The spectrum is that of independent particles, without local fields or spin–orbit coupling. The free electrons' damping isn't calculated, but taken as 0.1 eV. The transitions between bands are smeared by 0.1 eV, and their lifetimes, which would smooth peaks and dips, are left out.", "A reflectance is a flat surface's at normal incidence, and the colour is that of its mirror reflection in daylight. They and ε are means over polarisations. The film is free-standing and has that mean ε, and the sunlight is AM1.5G. The sphere is far smaller than the wavelength, and a value for a range is a mean over photon energy.", "r²SCAN puts the filled d bands of Ag too high, so any transitions from them begin too low, in a true metal by some tenths of an eV.", "The lowest plasmon is taken as the first energy at which ε₁ rises through zero with an ε₂ under 2, or under 5 if that zero is sharp."], "structure": {"cell": {"a": 8.127, "b": 10.441, "c": 4.718, "beta": 113.3}, "sites": [["Pd", "2a", 0, 0, 0], ["Pd", "4g", 0, 0.2698, 0], ["Pd", "4h", 0, 0.1308, 0.5], ["Ag", "4i", 0.3111, 0, 0.8607], ["Ag", "8j", 0.1892, 0.3571, 0.6399]], "relaxed_in": "r²SCAN", "starting_structure": "a calculated one from the Alexandria database"}, "values": {"unscreened_plasma_energy_of_free_electrons_eV": 4.95, "least_unscreened_plasma_energy_over_polarisations_eV": 4.49, "polarisation_of_plasmon_and_onset": "in the direction in which the crystal conducts best", "lowest_plasmon_eV": null, "interband_onset_eV": null, "reflectance_percent": {"450 nm": 54, "550 nm": 55, "633 nm": 59, "650 nm": 59}, "permittivity_at_633_nm": {"ε1": -6.0, "ε2": 16}, "interband_ε2": {"0.5 eV": 61, "0.75 eV": 38, "1 eV": 27, "1.25 eV": 22, "1.5 eV": 19, "2 eV": 15, "3 eV": 9.5, "5 eV": 4.4}, "plasmonic_quality_−ε1/ε2_at_633_nm": 0.39, "colour_CIELAB": {"L*": 79, "a*": 1, "b*": 2, "C*": 3}, "sunlight_absorbed_by_an_opaque_piece_percent": 37, "daylight_through_a_10_nm_film_percent": 30, "width_of_hyperbolic_range_eV": 0.0, "absorption_of_a_small_sphere_in_water_um2_per_um3": {"400 to 700 nm": 21, "700 to 1350 nm": 5.9}, "mean_interband_ε2_from_800_to_2500_nm": 31}, "ground_state": {"method": "r²SCAN", "program": "dft", "energy_above_hull_meV_per_atom": 81, "magnetic_order": "none"}, "notes_on_the_results": {"notes": ["The free electrons' plasma energy is 4.95 eV (5.2 along b, 5.1 at 12° from c and 4.5 at 36° from a). The plasmon is given for light polarised in the direction in which the crystal conducts best. That polarisation's ε₁ first rises through zero at 6.91 eV, but with an ε₂ of 2.5 that is too damped to count as a plasmon. With such a loss a zero counts only if its width is under a fifth of its energy, and this one's width is 6.89 eV. That polarisation has no plasmon up to 24 eV.", "For light polarised in the direction in which the crystal conducts best, the ε₂ of the transitions between bands is already over 1 at 0.3 eV, the lowest energy that is looked at, so no onset is given.", "At 633 nm, depending on the polarisation, the reflectance runs from 58 to 60%, a contrast of 2 points.", "The absorption of a small sphere of it in water has no strong, clear peak between 0.5 and 5 eV, but rises to 99 μm² per μm³ by 5 eV. The sphere's plasmon needs ε₁ near −3.5 and a small ε₂.", "From 6.68 eV to 7.34 eV, ε₁ is negative for one polarisation and positive for another. But to count as hyperbolic it has to be larger in size than ε₂ in both, and no such range is 0.05 eV wide. Within that stretch it comes nearest at 7.11 eV, where ε is −0.19 + 2.4i at 51° from a and 0.18 + 2.3i along b."]}, "run_times": {"this_property": ["r²SCAN single point with independent-particle optics (11 atoms, 324 k-points, 184 bands, k·p interpolation between the k-points): 2.8 min on 16 vCPUs (Intel Xeon)."]}}